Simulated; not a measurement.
{"formula": "Zr2Fe12As7", "space_group": "Pm", "property": "electric field gradients and quadrupole couplings", "method": {"name": "r²SCAN", "program": "dft", "known_error": "In our tests on 74 crystals, none a known magnet or with a U, 83 quadrupole couplings lay typically 10% from the measured ones, but small ones can be far off, and in four salts with nearly degenerate d orbitals Fe's Mössbauer splittings were mostly 1.6 to 3 times too large."}, "notes": ["The gradients are for atoms at rest. Vzz is the tensor's principal value of largest size. A coupling is the size of eQVzz/h, for the isotope's tabulated quadrupole moment Q (Stone, IAEA, INDC(NDS)-0833, 2021). A site's number counts its element's sites in the structure's order.", "The gradients are those of the magnetic state, whose order, uneven filling of the orbitals or slight distortion can give a site a gradient or an asymmetry that the structure's symmetry forbids. Where it makes a site's atoms differ, the largest is given. An NQR line leaves out the hyperfine field of that order, which would split it.", "The remaining notes are on the crystal's structure and ground state.", "r²SCAN puts the magnetic metals Cr, Fe and Co too low in energy beside many of their compounds, so one that has been made can seem unstable, most of all where that element is among its competing phases.", "r²SCAN can give a metal moments that are too large, or that the real one lacks, and can choose the wrong order."], "caution": "Some of these results are doubtful; see the notes after them.", "values": {"sites": {"Zr1": {"Vzz_1e21_V_per_m2": 2.06, "asymmetry": 0.6, "isotope": "91Zr", "quadrupole_coupling_size_MHz": 8.77, "highest_NQR_line_MHz": 2.48}, "Zr2": {"Vzz_1e21_V_per_m2": 0.94, "asymmetry": 0.76, "isotope": "91Zr", "quadrupole_coupling_size_MHz": 3.99, "highest_NQR_line_MHz": 1.1}, "Fe1": {"Vzz_1e21_V_per_m2": -3.37, "asymmetry": 0.11}, "Fe2": {"Vzz_1e21_V_per_m2": -1.2, "asymmetry": 0.65}, "Fe3": {"Vzz_1e21_V_per_m2": -1.82, "asymmetry": 0.22}, "Fe4": {"Vzz_1e21_V_per_m2": -1.91, "asymmetry": 0.93}, "Fe5": {"Vzz_1e21_V_per_m2": -2.32, "asymmetry": 0.14}, "Fe6": {"Vzz_1e21_V_per_m2": -1.53, "asymmetry": 0.12}, "Fe7": {"Vzz_1e21_V_per_m2": 2.54, "asymmetry": 0.99}, "Fe8": {"Vzz_1e21_V_per_m2": 2.45, "asymmetry": 0.17}, "Fe9": {"Vzz_1e21_V_per_m2": -3.04, "asymmetry": 0.16}, "Fe10": {"Vzz_1e21_V_per_m2": -2.63, "asymmetry": 0.37}, "Fe11": {"Vzz_1e21_V_per_m2": 3.02, "asymmetry": 0.5}, "Fe12": {"Vzz_1e21_V_per_m2": -4.21, "asymmetry": 0.34}, "As1": {"Vzz_1e21_V_per_m2": 3.09, "asymmetry": 0.15, "Vzz_axis": "at 73° to its shortest bond (to Fe)", "isotope": "75As", "quadrupole_coupling_size_MHz": 23.2, "highest_NQR_line_MHz": 11.7}, "As2": {"Vzz_1e21_V_per_m2": 5.29, "asymmetry": 0.89, "Vzz_axis": "at 85° to its shortest bond (to Fe)", "isotope": "75As", "quadrupole_coupling_size_MHz": 39.8, "highest_NQR_line_MHz": 22.4}, "As3": {"Vzz_1e21_V_per_m2": 3.1, "asymmetry": 0.39, "Vzz_axis": "along c", "isotope": "75As", "quadrupole_coupling_size_MHz": 23.3, "highest_NQR_line_MHz": 12.0}, "As4": {"Vzz_1e21_V_per_m2": 3.81, "asymmetry": 0.58, "Vzz_axis": "along b", "isotope": "75As", "quadrupole_coupling_size_MHz": 28.7, "highest_NQR_line_MHz": 15.1}, "As5": {"Vzz_1e21_V_per_m2": 3.65, "asymmetry": 0.95, "Vzz_axis": "at 55° to its shortest bond (to Fe)", "isotope": "75As", "quadrupole_coupling_size_MHz": 27.5, "highest_NQR_line_MHz": 15.7}, "As6": {"Vzz_1e21_V_per_m2": 3.47, "asymmetry": 0.71, "Vzz_axis": "towards a neighbouring Fe", "isotope": "75As", "quadrupole_coupling_size_MHz": 26.1, "highest_NQR_line_MHz": 14.1}, "As7": {"Vzz_1e21_V_per_m2": 3.82, "asymmetry": 0.39, "Vzz_axis": "at 52° to its shortest bond (to Fe)", "isotope": "75As", "quadrupole_coupling_size_MHz": 28.7, "highest_NQR_line_MHz": 14.7}}}, "structure": {"cell": {"a": 9.765, "b": 3.566, "c": 9.877, "beta": 119.58}, "sites": [["Zr", "1a", 0, 0, 0], ["Zr", "1b", 0.3351, 0.5, 0.6617], ["Fe", "1a", 0.1208, 0, 0.741], ["Fe", "1a", 0.2688, 0, 0.3719], ["Fe", "1a", 0.3927, 0, 0.1673], ["Fe", "1a", 0.6221, 0, 0.884], ["Fe", "1a", 0.7814, 0, 0.6174], ["Fe", "1a", 0.8403, 0, 0.2238], ["Fe", "1b", 0.0549, 0.5, 0.3017], ["Fe", "1b", 0.2502, 0.5, 0.948], ["Fe", "1b", 0.512, 0.5, 0.3996], ["Fe", "1b", 0.5947, 0.5, 0.135], ["Fe", "1b", 0.702, 0.5, 0.7577], ["Fe", "1b", 0.8839, 0.5, 0.4849], ["As", "1a", 0.0842, 0, 0.4851], ["As", "1a", 0.4036, 0, 0.9176], ["As", "1a", 0.5225, 0, 0.6013], ["As", "1a", 0.6772, 0, 0.3431], ["As", "1b", 0.2285, 0.5, 0.1871], ["As", "1b", 0.8007, 0.5, 0.0418], ["As", "1b", 0.9625, 0.5, 0.7667]], "relaxed_in": "r²SCAN", "starting_structure": "a guess, made by putting other elements into another crystal's structure, and relaxing or resizing it with learned potentials"}, "ground_state": {"method": "r²SCAN", "program": "dft", "energy_above_hull_meV_per_atom": 76, "magnetic_order": "ferrimagnetic"}, "notes_on_the_results": {"notes": ["By Löwdin's projections, As2's p orbital along the axis of Vzz holds 1.33 electrons, and the two across it 1.37 each on average; As4's p orbital along the axis of Vzz holds 1.37 electrons, and the two across it 1.39 each on average; As7's p orbital along the axis of Vzz holds 1.35 electrons, and the two across it 1.37 each on average. These counts move charge from anions to cations, so they compare only between sites with like neighbours, and to about 0.03 electron. In our tests an imbalance of under 0.2 electron followed the gradient poorly.", "At Zr1, Zr2, Fe1, Fe2, Fe3, Fe4, Fe5, Fe6, Fe7, Fe8, Fe9, Fe10, Fe11 and Fe12, a coarser mesh of k-points may change the gradient by up to a quarter, or by 0.04 × 10²¹ V/m² where it is small.", "Where the asymmetry is near 1, Vzz's sign and axis say little.", "The remaining notes are on the crystal's structure and ground state.", "The crystal's relaxation began in space group P-6 with 21 atoms in the primitive cell, and didn't keep that symmetry.", "Against the structure on which the magnetic orders were first compared, the lowest one's relaxation strains the crystal by up to 1.4% and shifts atoms by up to 0.14 Å."]}, "run_times": {"this_property": ["r²SCAN single point with electric field gradients, 2 runs (21 atoms, spin-polarised): 6.5 min (294 k-points) and 14 min (640 k-points) on 16 vCPUs (Intel Xeon).", "r²SCAN single point (21 atoms, 504 k-points, spin-polarised): 4.9 min on 16 vCPUs (AMD EPYC).", "Together these used 6.6 vCPU-hours."]}}